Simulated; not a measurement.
{"formula": "Ni3Cu3Al2", "space_group": "Pmmm", "property": "electric field gradients and quadrupole couplings", "method": {"name": "r²SCAN", "program": "our DFT code", "known_error": "In our tests on 74 crystals, 83 quadrupole couplings of various elements lay typically 10% from the measured ones, and within 25% four times in five, though small ones can be far off."}, "notes": ["The gradients are for atoms at rest. Vzz is the tensor's principal value of largest size. A coupling is the size of eQVzz/h, for the isotope's tabulated quadrupole moment Q (Stone, IAEA, INDC(NDS)-0833, 2021). A site's number counts its element's sites in the structure's order."], "caution": "Some of these results are doubtful; see the notes after them.", "values": {"sites": {"Ni1": {"Vzz_1e21_V_per_m2": -3.71, "asymmetry": 0.5, "isotope": "61Ni", "quadrupole_coupling_size_MHz": 14.5, "highest_NQR_line_MHz": 7.57}, "Ni2": {"Vzz_1e21_V_per_m2": -3.33, "asymmetry": 0.09, "isotope": "61Ni", "quadrupole_coupling_size_MHz": 13.1, "highest_NQR_line_MHz": 6.54}, "Ni3": {"Vzz_1e21_V_per_m2": -3.42, "asymmetry": 0.47, "isotope": "61Ni", "quadrupole_coupling_size_MHz": 13.4, "highest_NQR_line_MHz": 6.94}, "Cu1": {"Vzz_1e21_V_per_m2": -3.8, "asymmetry": 0.62, "Vzz_axis": "along a", "isotope": "63Cu", "quadrupole_coupling_size_MHz": 20.2, "highest_NQR_line_MHz": 10.7}, "Cu2": {"Vzz_1e21_V_per_m2": -3.08, "asymmetry": 0.33, "Vzz_axis": "along c", "isotope": "63Cu", "quadrupole_coupling_size_MHz": 16.4, "highest_NQR_line_MHz": 8.34}, "Al": {"Vzz_1e21_V_per_m2": 0.36, "asymmetry": 0.34, "isotope": "27Al", "quadrupole_coupling_size_MHz": 1.29, "highest_NQR_line_MHz": 0.38}}}, "structure": {"cell": {"a": 3.6, "b": 3.673, "c": 6.9}, "sites": [["Ni", "1a", 0, 0, 0], ["Ni", "1c", 0, 0, 0.5], ["Ni", "1f", 0.5, 0.5, 0], ["Cu", "1h", 0.5, 0.5, 0.5], ["Cu", "2r", 0, 0.5, 0.2478], ["Al", "2s", 0.5, 0, 0.2426]], "relaxed_in": "r²SCAN", "starting_structure": "a calculated one from the Alexandria database"}, "ground_state": {"method": "r²SCAN", "program": "our DFT code", "energy_above_hull_meV_per_atom": 24, "magnetic_order": "none"}, "notes_on_the_results": {"notes": ["By Löwdin's projections, Cu1's d orbitals hold 9.73 electrons, and dxy + dx²−y² − (dxz + dyz)/2 − dz² is −0.02, with z along the axis of Vzz; Cu2's d orbitals hold 9.72 electrons, and dxy + dx²−y² − (dxz + dyz)/2 − dz² is −0.02, with z along the axis of Vzz. These counts move charge from anions to cations, so they compare only between sites with like neighbours, and to about 0.03 electron. A positive imbalance makes Vzz more positive, but uneven p orbitals, which aren't counted, often outweigh it.", "The gradient at Ni1, Ni2 and Ni3 is less sure than the known error says. In our repeats of gradients over 0.3 × 10²¹ V/m² that passed our other checks, our DFT code's and VASP's sizes differed by over a quarter at 17 of 48 sites of Ni and 12 of 44 of Ir, against 4% of all others.", "At Ni1, Ni2, Ni3 and Al, a coarser mesh of k-points may change the gradient by up to a quarter, or by 0.04 × 10²¹ V/m² where it is small."]}, "run_times": {"this_property": ["Our DFT code, r²SCAN single point with electric field gradients, 2 runs (8 atoms): 25 s (2,002 k-points) and 32 s (4,352 k-points) on 16 vCPUs (AMD EPYC).", "Our DFT code, r²SCAN single point (8 atoms, 968 k-points): 50 s on 4 vCPUs (AMD EPYC).", "Together these used 19 vCPU-minutes."]}}